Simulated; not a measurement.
{"formula": "Co7NiSi16", "space_group": "Fm-3m", "property": "relaxed structure and formation energy", "method": {"name": "r²SCAN", "program": "dft", "known_error": "On alloys and other crystals with few anions or none in our tests, it missed measured formation enthalpies by 0.05 eV per atom and volumes by 1.5% on average. Its competing phases and elements may have used one too. Put on one zero, their energies agreed within 0.13 meV per atom in nine of ten, but about one magnetic run in fifty ended in another state."}, "notes": ["A learned potential took the relaxation's first steps, and DFT finished it. No distortion of lower symmetry was looked for, except any that an order of spins or orbitals brings, so the crystal may be unstable against one.", "The hull is built from a list of measured and predicted phases of these elements, in the same method. Most of those were relaxed by a learned potential and then loosely by DFT, which in a few left the potential's cell as it was.", "In our tests the cohesive energies of 22 transition metals missed by 0.4 eV per atom on average, and a compound carries its elements' errors in proportion.", "The states at the Fermi level are averaged over about 0.1 eV.", "A label such as Co1 counts that element's sites, in the structure's order.", "The formation energy is relative to ferromagnetic fcc Co (lower in r²SCAN than its usual form), ferromagnetic fcc Ni and diamond Si.", "Our list of phases has no other structure of this formula, so none was compared.", "r²SCAN puts the magnetic metals Cr, Fe and Co too low in energy beside many of their compounds, so one that has been made can seem unstable, most of all where that element is among its competing phases. In our tests, the formation energies of CoSb, Co₂P, Zr₂Co, HfCo₂, FeGe, FeSi and Cr₃Si lay about 0.1 to 0.2 eV per atom above measured ones, but those of Pt's alloys with Cr or Fe (CrPt₃, FePt, FePt₃ and Fe₃Pt) lay about as far below."], "structure": {"cell": {"a": 10.639}, "sites": [["Co", "4a", 0, 0, 0], ["Co", "24d", 0, 0.25, 0.25], ["Ni", "4b", 0.5, 0.5, 0.5], ["Si", "32f", 0.1248, 0.1248, 0.1248], ["Si", "32f", 0.3737, 0.3737, 0.3737]], "relaxed_in": "r²SCAN", "before_relaxation": {"source": "an ordered model of a disordered alloy, made by putting other elements into a structure from the Materials Project or the Crystallography Open Database and relaxing it with the learned potential PET-OMat", "space_group": "Fm-3m", "cell": {"a": 10.718}, "sites": [["Co", "4a", 0, 0, 0], ["Co", "24d", 0, 0.25, 0.25], ["Ni", "4b", 0.5, 0.5, 0.5], ["Si", "32f", 0.1247, 0.1247, 0.1247], ["Si", "32f", 0.3736, 0.3736, 0.3736]]}}, "values": {"formation_energy_eV_per_atom": -0.412, "energy_above_hull_meV_per_atom": 0, "cohesive_energy_eV_per_atom": 5.1, "band_gap_eV": 0.0, "states_at_fermi_level_per_eV_per_atom": 0.31, "unenhanced_sommerfeld_coefficient_mJ_per_K2_per_mol_of_atoms": 0.73, "density_g_per_cm3": 5.08, "volume_Å3_per_atom": 12.54, "magnetic_order": "none", "dimensions_of_bonding": 3, "is_polar": false, "nearest_neighbours_Å": {"Co–Si": 2.3, "Ni–Si": 2.33}, "neighbours": {"Co1": "8 Si at 2.30 Å [cube]", "Co2": "8 Si at 2.30 Å [cube]", "Ni": "8 Si at 2.33 Å [cube]", "Si1": "4 Co at 2.30 Å and 6 Si at 2.65 Å", "Si2": "3 Co at 2.30 Å, 1 Ni at 2.33 Å and 6 Si (3 at 2.65 and 3 at 2.69 Å)"}, "shortest_distances_of_other_pairs_Å": {"Co–Co": 3.76, "Co–Ni": 3.76}, "lowest_mixture_of_other_formulas": [{"formula": "CoSi2", "space_group": "Fm-3m", "share_of_atoms": 0.5, "formation_energy_eV_per_atom": -0.401, "structure_is_from": "the Materials Project"}, {"formula": "Co3NiSi8", "space_group": "C2/m", "share_of_atoms": 0.5, "formation_energy_eV_per_atom": -0.42, "structure_is_from": "our own calculations"}], "energy_above_that_mixture_meV_per_atom": -1}, "notes_on_the_results": {"notes": ["No lower state came from starting with parallel spins."]}, "run_times": {"relaxation_and_ground_state": ["The learned potential PET-OMat, first guess at the structure, which DFT may not use (24 atoms): 8 s on 4 vCPUs (Intel Xeon).", "r²SCAN single point, 5 runs (24 atoms): from 10 s (5×5×5 k-mesh, light settings) to 24 s (3×3×3 k-mesh, spin-polarised) on 4 vCPUs, summing to 81 s.", "r²SCAN relaxation (24 atoms, 5×5×5 k-mesh, 5 steps): 14 s on 4 vCPUs (Intel Xeon Platinum 8488C).", "r²SCAN single point with band energies (24 atoms, 6×6×6 k-mesh, bands at 47 k-points): 31 s on 4 vCPUs (Intel Xeon 6975P-C).", "Together these used 8.9 vCPU-minutes."]}}